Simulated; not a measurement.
{"formula": "C8H11FeO5", "space_group": "P2_1/m", "property": "shifts of the vibrations at Γ with pressure", "method": {"name": "harmonic modes at Γ, from force constants by displacements in r²SCAN+rVV10, in cells with 2% less and more volume, with the shape and atoms relaxed, in the same magnetic order", "program": "The DFT code, with our own scripts for the modes and their slopes", "known_error": "We haven't tested a magnet's slopes against measurement, but in 14 insulators without moments, half of 62 measured slopes, all under 10 cm⁻¹ per GPa, were met within 0.4."}, "notes": ["A Grüneisen parameter is −d ln ν/d ln V, and a slope is that times the frequency over the bulk modulus, both at zero pressure and 0 K.", "Under 50 cm⁻¹ neither a Grüneisen parameter nor a slope counts as a value, since a small error in the forces can change them much.", "In our tests, two codes' Grüneisen parameters differed by up to 0.15 for lines above 170 cm⁻¹, and mostly by up to 0.4 for those from 90 to 150, and none under 90 was compared. For a line near 90 cm⁻¹ that pressure softens fast, they were −5.9 and −4.4.", "Polar modes are taken at their transverse frequencies.", "The cell's angles change too, so the axes' changes needn't add up to the volume's.", "Wavevectors q are in the reciprocal axes of the conventional cell.", "The remaining notes are on the crystal's structure and ground state.", "Without a U, the gap in r²SCAN+rVV10 of a compound with moments on an open d shell can be several times too narrow.", "r²SCAN+rVV10 can choose the wrong magnetic order, or give one to a crystal that really has none."], "caution": "Some of these results are doubtful; see the notes after them.", "structure": {"cell": {"a": 7.713, "b": 6.885, "c": 8.499, "beta": 107.2}, "sites": [["Fe", "2a", 0, 0, 0], ["H", "2e", 0.1698, 0.25, 0.1923], ["H", "2e", 0.4381, 0.25, 0.0583], ["H", "2e", 0.5813, 0.25, 0.5515], ["H", "4f", 0.1499, 0.5622, 0.6033], ["H", "4f", 0.2853, 0.0625, 0.503], ["H", "4f", 0.4283, 0.0619, 0.8083], ["H", "4f", 0.4345, 0.0585, 0.2928], ["C", "2e", 0.5629, 0.25, 0.1626], ["C", "2e", 0.713, 0.25, 0.5246], ["C", "2e", 0.7165, 0.25, 0.0845], ["C", "2e", 0.8484, 0.25, 0.6953], ["C", "4f", 0.28, 0.5672, 0.5755], ["C", "4f", 0.436, 0.5665, 0.7355], ["O", "2e", 0.1169, 0.25, 0.0742], ["O", "4f", 0.1024, 0.5877, 0.2371], ["O", "4f", 0.227, 0.5873, 0.9485]], "relaxed_in": "r²SCAN+rVV10", "starting_structure": "a measured one from the Crystallography Open Database"}, "values": {"highest_mode_slope_cm-1_per_GPa": null, "highest_mode_gruneisen_parameter": null, "least_gruneisen_parameter_of_modes_from_50_cm-1": null, "modes": [{"frequency_cm-1": 36, "symmetry": "Bg", "allowed_in": "Raman", "gruneisen_parameter": null, "slope_cm-1_per_GPa": null, "kinetic_energy_and_motion": "O 81%, C 16%"}, {"frequency_cm-1": 66, "symmetry": "Au", "allowed_in": "infrared", "gruneisen_parameter": -0.2, "slope_cm-1_per_GPa": -0.7, "kinetic_energy_and_motion": "C 40%, O 31%, Fe 15%; turns C₈H₁₀O₄ groups"}, {"frequency_cm-1": 74, "symmetry": "Ag", "allowed_in": "Raman", "gruneisen_parameter": 3.5, "slope_cm-1_per_GPa": 10.9, "kinetic_energy_and_motion": "O 51%, C 43%"}, {"frequency_cm-1": 102, "symmetry": "Au", "allowed_in": "infrared", "gruneisen_parameter": 0.1, "slope_cm-1_per_GPa": 0.4, "kinetic_energy_and_motion": "O 61%, Fe 19%, C 15%"}, {"frequency_cm-1": 109, "symmetry": "Au", "allowed_in": "infrared", "gruneisen_parameter": 0.8, "slope_cm-1_per_GPa": 3.6, "kinetic_energy_and_motion": "Fe 35%, O 35%, C 24%"}, {"frequency_cm-1": 113, "symmetry": "Bg", "allowed_in": "Raman", "gruneisen_parameter": 2.1, "slope_cm-1_per_GPa": 9.6, "kinetic_energy_and_motion": "C 65%, H 18%, O 16%; turns C₈H₁₀O₄ groups"}, {"frequency_cm-1": 119, "symmetry": "Bu", "allowed_in": "infrared", "gruneisen_parameter": 1.4, "slope_cm-1_per_GPa": 6.8, "kinetic_energy_and_motion": "C 40%, O 40%"}, {"frequency_cm-1": 129, "symmetry": "Bg", "allowed_in": "Raman", "gruneisen_parameter": 0.7, "slope_cm-1_per_GPa": 4.0, "kinetic_energy_and_motion": "C 54%, O 34%; shifts C₈H₁₀O₄ groups"}, {"frequency_cm-1": 137, "symmetry": "Au", "allowed_in": "infrared", "gruneisen_parameter": 1.1, "slope_cm-1_per_GPa": 6.5, "kinetic_energy_and_motion": "O 49%, C 25%, Fe 15%; bends C₈H₁₀O₄ groups"}, {"frequency_cm-1": 148, "symmetry": "Bg", "allowed_in": "Raman", "gruneisen_parameter": 1.2, "slope_cm-1_per_GPa": 7.2, "kinetic_energy_and_motion": "O 56%, C 32%; bends C₈H₁₀O₄ groups"}, {"frequency_cm-1": 152, "symmetry": "Ag", "allowed_in": "Raman", "gruneisen_parameter": 1.6, "slope_cm-1_per_GPa": 9.9, "kinetic_energy_and_motion": "C 57%, O 30%"}, {"frequency_cm-1": 162, "symmetry": "Ag", "allowed_in": "Raman", "gruneisen_parameter": 0.7, "slope_cm-1_per_GPa": 4.4, "kinetic_energy_and_motion": "C 59%, O 31%; shifts C₈H₁₀O₄ groups"}, {"frequency_cm-1": 166, "symmetry": "Bu", "allowed_in": "infrared", "gruneisen_parameter": null, "slope_cm-1_per_GPa": null, "kinetic_energy_and_motion": "O 62%, C 17%"}, {"frequency_cm-1": 170, "symmetry": "Au", "allowed_in": "infrared", "gruneisen_parameter": 0.44, "slope_cm-1_per_GPa": 3.1, "kinetic_energy_and_motion": "O 47%, Fe 35%"}, {"frequency_cm-1": 177, "symmetry": "Bu", "allowed_in": "infrared", "gruneisen_parameter": null, "slope_cm-1_per_GPa": null, "kinetic_energy_and_motion": "O 54%, C 28%"}, {"frequency_cm-1": 184, "symmetry": "Au", "allowed_in": "infrared", "gruneisen_parameter": 0.62, "slope_cm-1_per_GPa": 4.7, "kinetic_energy_and_motion": "O 51%, Fe 38%"}, {"frequency_cm-1": 201, "symmetry": "Ag", "allowed_in": "Raman", "gruneisen_parameter": 0.43, "slope_cm-1_per_GPa": 3.6, "kinetic_energy_and_motion": "O 46%, C 43%; bends C₈H₁₀O₄ groups"}, {"frequency_cm-1": 204, "symmetry": "Au", "allowed_in": "infrared", "gruneisen_parameter": 0.69, "slope_cm-1_per_GPa": 5.8, "kinetic_energy_and_motion": "Fe 74%, O 17%"}, {"frequency_cm-1": 206, "symmetry": "Bg", "allowed_in": "Raman", "gruneisen_parameter": 0.72, "slope_cm-1_per_GPa": 6.2, "kinetic_energy_and_motion": "O 67%, C 22%; bends C₈H₁₀O₄ groups"}, {"frequency_cm-1": 210, "symmetry": "Bu", "allowed_in": "infrared", "gruneisen_parameter": 0.77, "slope_cm-1_per_GPa": 6.7, "kinetic_energy_and_motion": "C 45%, O 34%; bends C₈H₁₀O₄ groups"}, {"frequency_cm-1": 214, "symmetry": "Bg", "allowed_in": "Raman", "gruneisen_parameter": 0.42, "slope_cm-1_per_GPa": 3.7, "kinetic_energy_and_motion": "O 71%, C 17%; bends C₈H₁₀O₄ groups"}, {"frequency_cm-1": 220, "symmetry": "Ag", "allowed_in": "Raman", "gruneisen_parameter": null, "slope_cm-1_per_GPa": null, "kinetic_energy_and_motion": "O 75%, H 18%; shifts OH groups"}, {"frequency_cm-1": 222, "symmetry": "Au", "allowed_in": "infrared", "gruneisen_parameter": 0.71, "slope_cm-1_per_GPa": 6.5, "kinetic_energy_and_motion": "O 39%, C 30%, H 20%; bends C₈H₁₀O₄ groups"}, {"frequency_cm-1": 229, "symmetry": "Bu", "allowed_in": "infrared", "gruneisen_parameter": null, "slope_cm-1_per_GPa": null, "kinetic_energy_and_motion": "O 43%, Fe 27%, H 18%"}, {"frequency_cm-1": 236, "symmetry": "Ag", "allowed_in": "Raman", "gruneisen_parameter": null, "slope_cm-1_per_GPa": null, "kinetic_energy_and_motion": "C 45%, O 39%, H 16%"}, {"frequency_cm-1": 260, "symmetry": "Bu", "allowed_in": "infrared", "gruneisen_parameter": 0.23, "slope_cm-1_per_GPa": 2.4, "kinetic_energy_and_motion": "Fe 60%, C 19%, O 18%"}, {"frequency_cm-1": 283, "symmetry": "Bg", "allowed_in": "Raman", "gruneisen_parameter": 0.32, "slope_cm-1_per_GPa": 3.8, "kinetic_energy_and_motion": "O 49%, C 38%; bends C₈H₁₀O₄ groups"}, {"frequency_cm-1": 291, "symmetry": "Au", "allowed_in": "infrared", "gruneisen_parameter": 0.48, "slope_cm-1_per_GPa": 5.8, "kinetic_energy_and_motion": "C 44%, O 32%, H 15%; bends C₈H₁₀O₄ groups"}, {"frequency_cm-1": 310, "symmetry": "Bu", "allowed_in": "infrared", "gruneisen_parameter": 0.89, "slope_cm-1_per_GPa": 11.4, "kinetic_energy_and_motion": "Fe 41%, C 28%, H 17%"}, {"frequency_cm-1": 353, "symmetry": "Ag", "allowed_in": "Raman", "gruneisen_parameter": null, "slope_cm-1_per_GPa": null, "kinetic_energy_and_motion": "O 84%; shifts OH groups"}, {"frequency_cm-1": 371, "symmetry": "Bg", "allowed_in": "Raman", "gruneisen_parameter": 0.33, "slope_cm-1_per_GPa": 5.1, "kinetic_energy_and_motion": "C 37%, H 35%, O 28%; bends C₈H₁₀O₄ groups"}, {"frequency_cm-1": 378, "symmetry": "Au", "allowed_in": "infrared", "gruneisen_parameter": 0.45, "slope_cm-1_per_GPa": 7.0, "kinetic_energy_and_motion": "C 40%, H 38%, O 20%; bends C₈H₁₀O₄ groups"}, {"frequency_cm-1": 389, "symmetry": "Bu", "allowed_in": "infrared", "gruneisen_parameter": 0.25, "slope_cm-1_per_GPa": 4.1, "kinetic_energy_and_motion": "C 40%, H 35%, O 16%; bends C₈H₁₀O₄ groups"}, {"frequency_cm-1": 392, "symmetry": "Ag", "allowed_in": "Raman", "gruneisen_parameter": 0.29, "slope_cm-1_per_GPa": 4.7, "kinetic_energy_and_motion": "C 45%, H 36%, O 20%; bends C₈H₁₀O₄ groups"}, {"frequency_cm-1": 399, "symmetry": "Bu", "allowed_in": "infrared", "gruneisen_parameter": null, "slope_cm-1_per_GPa": null, "kinetic_energy_and_motion": "H 45%, O 32%, Fe 16%; turns OH groups"}, {"frequency_cm-1": 414, "symmetry": "Ag", "allowed_in": "Raman", "gruneisen_parameter": 0.17, "slope_cm-1_per_GPa": 3.0, "kinetic_energy_and_motion": "C 47%, H 27%, O 26%; bends C₈H₁₀O₄ groups"}, {"frequency_cm-1": 426, "symmetry": "Bu", "allowed_in": "infrared", "gruneisen_parameter": 0.28, "slope_cm-1_per_GPa": 4.9, "kinetic_energy_and_motion": "C 40%, H 26%, O 22%; bends C₈H₁₀O₄ groups"}, {"frequency_cm-1": 433, "symmetry": "Ag", "allowed_in": "Raman", "gruneisen_parameter": 0.24, "slope_cm-1_per_GPa": 4.3, "kinetic_energy_and_motion": "O 39%, C 36%, H 25%; bends C₈H₁₀O₄ groups"}, {"frequency_cm-1": 437, "symmetry": "Bg", "allowed_in": "Raman", "gruneisen_parameter": 0.23, "slope_cm-1_per_GPa": 4.1, "kinetic_energy_and_motion": "C 59%, H 22%, O 19%; bends C₈H₁₀O₄ groups"}, {"frequency_cm-1": 440, "symmetry": "Au", "allowed_in": "infrared", "gruneisen_parameter": 0.21, "slope_cm-1_per_GPa": 3.8, "kinetic_energy_and_motion": "C 62%, H 22%; bends C₈H₁₀O₄ groups"}, {"frequency_cm-1": 449, "symmetry": "Bu", "allowed_in": "infrared", "gruneisen_parameter": 0.27, "slope_cm-1_per_GPa": 5.0, "kinetic_energy_and_motion": "O 37%, C 32%, H 22%; bends C₈H₁₀O₄ groups"}, {"frequency_cm-1": 455, "symmetry": "Ag", "allowed_in": "Raman", "gruneisen_parameter": null, "slope_cm-1_per_GPa": null, "kinetic_energy_and_motion": "H 69%, O 28%; turns OH groups"}, {"frequency_cm-1": 498, "symmetry": "Bu", "allowed_in": "infrared", "gruneisen_parameter": null, "slope_cm-1_per_GPa": null, "kinetic_energy_and_motion": "Fe 38%, O 35%, H 26%; stretches Fe–O"}, {"frequency_cm-1": 502, "symmetry": "Bg", "allowed_in": "Raman", "gruneisen_parameter": 0.53, "slope_cm-1_per_GPa": 11.0, "kinetic_energy_and_motion": "O 76%; shifts OH groups"}, {"frequency_cm-1": 510, "symmetry": "Au", "allowed_in": "infrared", "gruneisen_parameter": 0.76, "slope_cm-1_per_GPa": 16.2, "kinetic_energy_and_motion": "O 76%; shifts OH groups"}, {"frequency_cm-1": 567, "symmetry": "Bg", "allowed_in": "Raman", "gruneisen_parameter": 0.17, "slope_cm-1_per_GPa": 3.9, "kinetic_energy_and_motion": "O 63%, C 29%; bends C₈H₁₀O₄ groups"}, {"frequency_cm-1": 567, "symmetry": "Bu", "allowed_in": "infrared", "gruneisen_parameter": 0.02, "slope_cm-1_per_GPa": 0.4, "kinetic_energy_and_motion": "C 57%, H 26%, O 17%; bends C₈H₁₀O₄ groups"}, {"frequency_cm-1": 569, "symmetry": "Ag", "allowed_in": "Raman", "gruneisen_parameter": 0.02, "slope_cm-1_per_GPa": 0.6, "kinetic_energy_and_motion": "C 57%, H 24%, O 19%; bends C₈H₁₀O₄ groups"}, {"frequency_cm-1": 571, "symmetry": "Au", "allowed_in": "infrared", "gruneisen_parameter": 0.25, "slope_cm-1_per_GPa": 6.0, "kinetic_energy_and_motion": "O 68%, C 22%; bends C₈H₁₀O₄ groups"}, {"frequency_cm-1": 595, "symmetry": "Au", "allowed_in": "infrared", "gruneisen_parameter": 0.25, "slope_cm-1_per_GPa": 6.1, "kinetic_energy_and_motion": "O 57%, C 31%; bends C₈H₁₀O₄ groups"}, {"frequency_cm-1": 603, "symmetry": "Ag", "allowed_in": "Raman", "gruneisen_parameter": 0.29, "slope_cm-1_per_GPa": 7.3, "kinetic_energy_and_motion": "O 50%, C 36%; bends C₈H₁₀O₄ groups"}, {"frequency_cm-1": 604, "symmetry": "Bu", "allowed_in": "infrared", "gruneisen_parameter": 0.3, "slope_cm-1_per_GPa": 7.6, "kinetic_energy_and_motion": "O 52%, C 35%; bends C₈H₁₀O₄ groups"}, {"frequency_cm-1": 609, "symmetry": "Bg", "allowed_in": "Raman", "gruneisen_parameter": 0.27, "slope_cm-1_per_GPa": 6.8, "kinetic_energy_and_motion": "O 66%, C 24%; bends C₈H₁₀O₄ groups"}, {"frequency_cm-1": 625, "symmetry": "Bu", "allowed_in": "infrared", "gruneisen_parameter": 0.0, "slope_cm-1_per_GPa": 0.1, "kinetic_energy_and_motion": "C 52%, O 26%, H 22%; bends C₈H₁₀O₄ groups"}, {"frequency_cm-1": 630, "symmetry": "Ag", "allowed_in": "Raman", "gruneisen_parameter": 0.02, "slope_cm-1_per_GPa": 0.5, "kinetic_energy_and_motion": "C 51%, O 25%, H 23%; bends C₈H₁₀O₄ groups"}, {"frequency_cm-1": 763, "symmetry": "Bu", "allowed_in": "infrared", "gruneisen_parameter": 0.06, "slope_cm-1_per_GPa": 1.9, "kinetic_energy_and_motion": "C 62%, O 26%; bends C₈H₁₀O₄ groups"}, {"frequency_cm-1": 765, "symmetry": "Ag", "allowed_in": "Raman", "gruneisen_parameter": 0.07, "slope_cm-1_per_GPa": 2.3, "kinetic_energy_and_motion": "C 61%, O 27%; bends C₈H₁₀O₄ groups"}, {"frequency_cm-1": 779, "symmetry": "Bu", "allowed_in": "infrared", "gruneisen_parameter": 0.08, "slope_cm-1_per_GPa": 2.5, "kinetic_energy_and_motion": "C 54%, O 36%; bends C₈H₁₀O₄ groups"}, {"frequency_cm-1": 785, "symmetry": "Ag", "allowed_in": "Raman", "gruneisen_parameter": 0.1, "slope_cm-1_per_GPa": 3.3, "kinetic_energy_and_motion": "C 53%, O 36%; bends C₈H₁₀O₄ groups"}, {"frequency_cm-1": 789, "symmetry": "Au", "allowed_in": "infrared", "gruneisen_parameter": 0.05, "slope_cm-1_per_GPa": 1.5, "kinetic_energy_and_motion": "H 67%, C 32%; bends C₈H₁₀O₄ groups"}, {"frequency_cm-1": 791, "symmetry": "Bg", "allowed_in": "Raman", "gruneisen_parameter": 0.05, "slope_cm-1_per_GPa": 1.7, "kinetic_energy_and_motion": "H 67%, C 32%; bends C₈H₁₀O₄ groups"}, {"frequency_cm-1": 794, "symmetry": "Au", "allowed_in": "infrared", "gruneisen_parameter": -0.23, "slope_cm-1_per_GPa": -7.4, "kinetic_energy_and_motion": "H 86%; turns OH groups"}, {"frequency_cm-1": 806, "symmetry": "Bg", "allowed_in": "Raman", "gruneisen_parameter": -0.2, "slope_cm-1_per_GPa": -6.7, "kinetic_energy_and_motion": "H 85%; turns OH groups"}, {"frequency_cm-1": 842, "symmetry": "Ag", "allowed_in": "Raman", "gruneisen_parameter": 0.1, "slope_cm-1_per_GPa": 3.4, "kinetic_energy_and_motion": "C 51%, H 26%, O 23%; bends C₈H₁₀O₄ groups"}, {"frequency_cm-1": 843, "symmetry": "Bu", "allowed_in": "infrared", "gruneisen_parameter": 0.12, "slope_cm-1_per_GPa": 4.1, "kinetic_energy_and_motion": "C 52%, H 25%, O 23%"}, {"frequency_cm-1": 857, "symmetry": "Bu", "allowed_in": "infrared", "gruneisen_parameter": 0.05, "slope_cm-1_per_GPa": 1.9, "kinetic_energy_and_motion": "C 69%, H 27%; bends C₈H₁₀O₄ groups"}, {"frequency_cm-1": 858, "symmetry": "Ag", "allowed_in": "Raman", "gruneisen_parameter": 0.03, "slope_cm-1_per_GPa": 1.2, "kinetic_energy_and_motion": "C 69%, H 26%; bends C₈H₁₀O₄ groups"}, {"frequency_cm-1": 927, "symmetry": "Au", "allowed_in": "infrared", "gruneisen_parameter": 0.06, "slope_cm-1_per_GPa": 2.5, "kinetic_energy_and_motion": "H 61%, C 38%; bends C₈H₁₀O₄ groups"}, {"frequency_cm-1": 929, "symmetry": "Bg", "allowed_in": "Raman", "gruneisen_parameter": 0.13, "slope_cm-1_per_GPa": 4.9, "kinetic_energy_and_motion": "C 56%, H 42%; stretches C–C"}, {"frequency_cm-1": 932, "symmetry": "Au", "allowed_in": "infrared", "gruneisen_parameter": 0.06, "slope_cm-1_per_GPa": 2.5, "kinetic_energy_and_motion": "H 51%, C 48%; bends C₈H₁₀O₄ groups"}, {"frequency_cm-1": 940, "symmetry": "Bu", "allowed_in": "infrared", "gruneisen_parameter": 0.19, "slope_cm-1_per_GPa": 7.3, "kinetic_energy_and_motion": "C 50%, O 26%, H 23%; stretches C–C"}, {"frequency_cm-1": 940, "symmetry": "Bg", "allowed_in": "Raman", "gruneisen_parameter": 0.08, "slope_cm-1_per_GPa": 3.1, "kinetic_energy_and_motion": "H 70%, C 30%; bends C₈H₁₀O₄ groups"}, {"frequency_cm-1": 942, "symmetry": "Ag", "allowed_in": "Raman", "gruneisen_parameter": 0.18, "slope_cm-1_per_GPa": 7.1, "kinetic_energy_and_motion": "C 51%, O 25%, H 24%; stretches C–C"}, {"frequency_cm-1": 950, "symmetry": "Ag", "allowed_in": "Raman", "gruneisen_parameter": 0.11, "slope_cm-1_per_GPa": 4.4, "kinetic_energy_and_motion": "C 57%, H 26%, O 17%"}, {"frequency_cm-1": 950, "symmetry": "Bu", "allowed_in": "infrared", "gruneisen_parameter": 0.11, "slope_cm-1_per_GPa": 4.4, "kinetic_energy_and_motion": "C 58%, H 26%, O 16%"}, {"frequency_cm-1": 1045, "symmetry": "Bu", "allowed_in": "infrared", "gruneisen_parameter": 0.06, "slope_cm-1_per_GPa": 2.8, "kinetic_energy_and_motion": "C 51%, H 47%"}, {"frequency_cm-1": 1047, "symmetry": "Ag", "allowed_in": "Raman", "gruneisen_parameter": 0.08, "slope_cm-1_per_GPa": 3.3, "kinetic_energy_and_motion": "C 52%, H 46%"}, {"frequency_cm-1": 1056, "symmetry": "Ag", "allowed_in": "Raman", "gruneisen_parameter": 0.1, "slope_cm-1_per_GPa": 4.5, "kinetic_energy_and_motion": "C 58%, H 31%; bends C₈H₁₀O₄ groups"}, {"frequency_cm-1": 1057, "symmetry": "Bu", "allowed_in": "infrared", "gruneisen_parameter": 0.09, "slope_cm-1_per_GPa": 3.8, "kinetic_energy_and_motion": "C 58%, H 32%; bends C₈H₁₀O₄ groups"}, {"frequency_cm-1": 1075, "symmetry": "Au", "allowed_in": "infrared", "gruneisen_parameter": 0.02, "slope_cm-1_per_GPa": 0.7, "kinetic_energy_and_motion": "H 78%, C 21%; bends C₈H₁₀O₄ groups"}, {"frequency_cm-1": 1081, "symmetry": "Bg", "allowed_in": "Raman", "gruneisen_parameter": -0.01, "slope_cm-1_per_GPa": -0.3, "kinetic_energy_and_motion": "H 86%; bends C₈H₁₀O₄ groups"}, {"frequency_cm-1": 1094, "symmetry": "Bg", "allowed_in": "Raman", "gruneisen_parameter": 0.04, "slope_cm-1_per_GPa": 1.8, "kinetic_energy_and_motion": "H 52%, C 47%"}, {"frequency_cm-1": 1104, "symmetry": "Au", "allowed_in": "infrared", "gruneisen_parameter": 0.1, "slope_cm-1_per_GPa": 4.5, "kinetic_energy_and_motion": "H 55%, C 45%; bends C₈H₁₀O₄ groups"}, {"frequency_cm-1": 1105, "symmetry": "Ag", "allowed_in": "Raman", "gruneisen_parameter": 0.06, "slope_cm-1_per_GPa": 2.8, "kinetic_energy_and_motion": "C 53%, H 44%; bends C₈H₁₀O₄ groups"}, {"frequency_cm-1": 1108, "symmetry": "Bu", "allowed_in": "infrared", "gruneisen_parameter": 0.06, "slope_cm-1_per_GPa": 2.9, "kinetic_energy_and_motion": "C 53%, H 44%; bends C₈H₁₀O₄ groups"}, {"frequency_cm-1": 1154, "symmetry": "Bg", "allowed_in": "Raman", "gruneisen_parameter": 0.03, "slope_cm-1_per_GPa": 1.6, "kinetic_energy_and_motion": "C 57%, H 42%"}, {"frequency_cm-1": 1155, "symmetry": "Au", "allowed_in": "infrared", "gruneisen_parameter": 0.04, "slope_cm-1_per_GPa": 2.0, "kinetic_energy_and_motion": "H 55%, C 43%; bends C₈H₁₀O₄ groups"}, {"frequency_cm-1": 1191, "symmetry": "Au", "allowed_in": "infrared", "gruneisen_parameter": 0.02, "slope_cm-1_per_GPa": 0.9, "kinetic_energy_and_motion": "H 57%, C 42%; bends C₈H₁₀O₄ groups"}, {"frequency_cm-1": 1200, "symmetry": "Bg", "allowed_in": "Raman", "gruneisen_parameter": 0.02, "slope_cm-1_per_GPa": 0.9, "kinetic_energy_and_motion": "H 62%, C 36%; bends C₈H₁₀O₄ groups"}, {"frequency_cm-1": 1221, "symmetry": "Bu", "allowed_in": "infrared", "gruneisen_parameter": 0.03, "slope_cm-1_per_GPa": 1.5, "kinetic_energy_and_motion": "H 73%, C 24%; bends C₈H₁₀O₄ groups"}, {"frequency_cm-1": 1222, "symmetry": "Ag", "allowed_in": "Raman", "gruneisen_parameter": 0.04, "slope_cm-1_per_GPa": 2.3, "kinetic_energy_and_motion": "H 74%, C 24%; bends C₈H₁₀O₄ groups"}, {"frequency_cm-1": 1270, "symmetry": "Ag", "allowed_in": "Raman", "gruneisen_parameter": 0.02, "slope_cm-1_per_GPa": 1.2, "kinetic_energy_and_motion": "H 74%, C 25%; bends C₈H₁₀O₄ groups"}, {"frequency_cm-1": 1272, "symmetry": "Bu", "allowed_in": "infrared", "gruneisen_parameter": 0.03, "slope_cm-1_per_GPa": 1.5, "kinetic_energy_and_motion": "H 71%, C 28%; bends C₈H₁₀O₄ groups"}, {"frequency_cm-1": 1289, "symmetry": "Au", "allowed_in": "infrared", "gruneisen_parameter": 0.0, "slope_cm-1_per_GPa": -0.2, "kinetic_energy_and_motion": "H 74%, C 26%; bends C₈H₁₀O₄ groups"}, {"frequency_cm-1": 1291, "symmetry": "Bu", "allowed_in": "infrared", "gruneisen_parameter": 0.01, "slope_cm-1_per_GPa": 0.8, "kinetic_energy_and_motion": "H 81%, C 18%; bends C₈H₁₀O₄ groups"}, {"frequency_cm-1": 1294, "symmetry": "Ag", "allowed_in": "Raman", "gruneisen_parameter": 0.02, "slope_cm-1_per_GPa": 1.2, "kinetic_energy_and_motion": "H 78%, C 20%; bends C₈H₁₀O₄ groups"}, {"frequency_cm-1": 1301, "symmetry": "Bg", "allowed_in": "Raman", "gruneisen_parameter": 0.02, "slope_cm-1_per_GPa": 1.3, "kinetic_energy_and_motion": "H 74%, C 26%; bends C₈H₁₀O₄ groups"}, {"frequency_cm-1": 1305, "symmetry": "Bg", "allowed_in": "Raman", "gruneisen_parameter": -0.01, "slope_cm-1_per_GPa": -0.4, "kinetic_energy_and_motion": "H 60%, C 40%; bends C₈H₁₀O₄ groups"}, {"frequency_cm-1": 1306, "symmetry": "Au", "allowed_in": "infrared", "gruneisen_parameter": 0.0, "slope_cm-1_per_GPa": 0.1, "kinetic_energy_and_motion": "H 56%, C 44%; bends C₈H₁₀O₄ groups"}, {"frequency_cm-1": 1329, "symmetry": "Bu", "allowed_in": "infrared", "gruneisen_parameter": 0.06, "slope_cm-1_per_GPa": 3.1, "kinetic_energy_and_motion": "H 58%, C 34%; bends C₈H₁₀O₄ groups"}, {"frequency_cm-1": 1330, "symmetry": "Ag", "allowed_in": "Raman", "gruneisen_parameter": 0.04, "slope_cm-1_per_GPa": 2.5, "kinetic_energy_and_motion": "H 57%, C 36%; bends C₈H₁₀O₄ groups"}, {"frequency_cm-1": 1338, "symmetry": "Au", "allowed_in": "infrared", "gruneisen_parameter": 0.01, "slope_cm-1_per_GPa": 0.3, "kinetic_energy_and_motion": "H 67%, C 33%; bends C₈H₁₀O₄ groups"}, {"frequency_cm-1": 1339, "symmetry": "Bg", "allowed_in": "Raman", "gruneisen_parameter": 0.03, "slope_cm-1_per_GPa": 1.7, "kinetic_energy_and_motion": "H 65%, C 35%; bends C₈H₁₀O₄ groups"}, {"frequency_cm-1": 1350, "symmetry": "Bg", "allowed_in": "Raman", "gruneisen_parameter": 0.02, "slope_cm-1_per_GPa": 1.1, "kinetic_energy_and_motion": "H 71%, C 29%; bends C₈H₁₀O₄ groups"}, {"frequency_cm-1": 1351, "symmetry": "Au", "allowed_in": "infrared", "gruneisen_parameter": 0.01, "slope_cm-1_per_GPa": 0.6, "kinetic_energy_and_motion": "H 71%, C 29%; bends C₈H₁₀O₄ groups"}, {"frequency_cm-1": 1362, "symmetry": "Bu", "allowed_in": "infrared", "gruneisen_parameter": 0.03, "slope_cm-1_per_GPa": 1.7, "kinetic_energy_and_motion": "H 58%, C 37%; bends C₈H₁₀O₄ groups"}, {"frequency_cm-1": 1366, "symmetry": "Ag", "allowed_in": "Raman", "gruneisen_parameter": 0.04, "slope_cm-1_per_GPa": 2.0, "kinetic_energy_and_motion": "H 57%, C 37%; bends C₈H₁₀O₄ groups"}, {"frequency_cm-1": 1377, "symmetry": "Ag", "allowed_in": "Raman", "gruneisen_parameter": 0.03, "slope_cm-1_per_GPa": 1.6, "kinetic_energy_and_motion": "H 63%, C 37%; bends C₈H₁₀O₄ groups"}, {"frequency_cm-1": 1379, "symmetry": "Bu", "allowed_in": "infrared", "gruneisen_parameter": 0.03, "slope_cm-1_per_GPa": 1.9, "kinetic_energy_and_motion": "H 62%, C 37%; bends C₈H₁₀O₄ groups"}, {"frequency_cm-1": 1415, "symmetry": "Ag", "allowed_in": "Raman", "gruneisen_parameter": 0.14, "slope_cm-1_per_GPa": 8.0, "kinetic_energy_and_motion": "C 57%, O 28%, H 15%; stretches C–O symmetrically"}, {"frequency_cm-1": 1419, "symmetry": "Bu", "allowed_in": "infrared", "gruneisen_parameter": 0.13, "slope_cm-1_per_GPa": 7.7, "kinetic_energy_and_motion": "C 52%, O 26%, H 21%; stretches C–O symmetrically"}, {"frequency_cm-1": 1426, "symmetry": "Bu", "allowed_in": "infrared", "gruneisen_parameter": 0.14, "slope_cm-1_per_GPa": 8.4, "kinetic_energy_and_motion": "C 63%, O 35%; stretches C–O symmetrically"}, {"frequency_cm-1": 1438, "symmetry": "Ag", "allowed_in": "Raman", "gruneisen_parameter": 0.13, "slope_cm-1_per_GPa": 7.7, "kinetic_energy_and_motion": "C 57%, O 33%; stretches C–O symmetrically"}, {"frequency_cm-1": 1450, "symmetry": "Au", "allowed_in": "infrared", "gruneisen_parameter": 0.01, "slope_cm-1_per_GPa": 0.4, "kinetic_energy_and_motion": "H 87%; bends C₈H₁₀O₄ groups"}, {"frequency_cm-1": 1450, "symmetry": "Bg", "allowed_in": "Raman", "gruneisen_parameter": 0.01, "slope_cm-1_per_GPa": 0.5, "kinetic_energy_and_motion": "H 92%; bends C₈H₁₀O₄ groups"}, {"frequency_cm-1": 1468, "symmetry": "Au", "allowed_in": "infrared", "gruneisen_parameter": 0.03, "slope_cm-1_per_GPa": 1.7, "kinetic_energy_and_motion": "H 91%; bends C₈H₁₀O₄ groups"}, {"frequency_cm-1": 1468, "symmetry": "Ag", "allowed_in": "Raman", "gruneisen_parameter": 0.02, "slope_cm-1_per_GPa": 1.0, "kinetic_energy_and_motion": "H 86%; bends C₈H₁₀O₄ groups"}, {"frequency_cm-1": 1471, "symmetry": "Bg", "allowed_in": "Raman", "gruneisen_parameter": 0.04, "slope_cm-1_per_GPa": 2.3, "kinetic_energy_and_motion": "H 90%; bends C₈H₁₀O₄ groups"}, {"frequency_cm-1": 1475, "symmetry": "Bu", "allowed_in": "infrared", "gruneisen_parameter": 0.04, "slope_cm-1_per_GPa": 2.4, "kinetic_energy_and_motion": "H 84%; bends C₈H₁₀O₄ groups"}, {"frequency_cm-1": 1490, "symmetry": "Bu", "allowed_in": "infrared", "gruneisen_parameter": 0.03, "slope_cm-1_per_GPa": 1.6, "kinetic_energy_and_motion": "H 91%; bends C₈H₁₀O₄ groups"}, {"frequency_cm-1": 1490, "symmetry": "Ag", "allowed_in": "Raman", "gruneisen_parameter": 0.04, "slope_cm-1_per_GPa": 2.7, "kinetic_energy_and_motion": "H 91%; bends C₈H₁₀O₄ groups"}, {"frequency_cm-1": 1507, "symmetry": "Bg", "allowed_in": "Raman", "gruneisen_parameter": 0.09, "slope_cm-1_per_GPa": 5.3, "kinetic_energy_and_motion": "C 71%, O 26%; stretches C–O antisymmetrically"}, {"frequency_cm-1": 1520, "symmetry": "Au", "allowed_in": "infrared", "gruneisen_parameter": 0.05, "slope_cm-1_per_GPa": 3.2, "kinetic_energy_and_motion": "C 69%, O 25%; stretches C–O antisymmetrically"}, {"frequency_cm-1": 1529, "symmetry": "Au", "allowed_in": "infrared", "gruneisen_parameter": 0.1, "slope_cm-1_per_GPa": 6.0, "kinetic_energy_and_motion": "C 72%, O 27%; stretches C–O antisymmetrically"}, {"frequency_cm-1": 1599, "symmetry": "Bg", "allowed_in": "Raman", "gruneisen_parameter": 0.05, "slope_cm-1_per_GPa": 3.6, "kinetic_energy_and_motion": "C 70%, O 29%; stretches C–O antisymmetrically"}, {"frequency_cm-1": 2925, "symmetry": "Bu", "allowed_in": "infrared", "gruneisen_parameter": 0.02, "slope_cm-1_per_GPa": 2.0, "kinetic_energy_and_motion": "H 93%; stretches C–H"}, {"frequency_cm-1": 2925, "symmetry": "Ag", "allowed_in": "Raman", "gruneisen_parameter": 0.02, "slope_cm-1_per_GPa": 2.1, "kinetic_energy_and_motion": "H 93%; stretches C–H"}, {"frequency_cm-1": 2995, "symmetry": "Bu", "allowed_in": "infrared", "gruneisen_parameter": 0.09, "slope_cm-1_per_GPa": 11.5, "kinetic_energy_and_motion": "H 93%; stretches C–H"}, {"frequency_cm-1": 2996, "symmetry": "Ag", "allowed_in": "Raman", "gruneisen_parameter": 0.09, "slope_cm-1_per_GPa": 11.8, "kinetic_energy_and_motion": "H 93%; stretches C–H"}, {"frequency_cm-1": 2998, "symmetry": "Au", "allowed_in": "infrared", "gruneisen_parameter": 0.04, "slope_cm-1_per_GPa": 4.4, "kinetic_energy_and_motion": "H 94%; stretches C–H"}, {"frequency_cm-1": 2999, "symmetry": "Bg", "allowed_in": "Raman", "gruneisen_parameter": 0.04, "slope_cm-1_per_GPa": 4.8, "kinetic_energy_and_motion": "H 94%; stretches C–H"}, {"frequency_cm-1": 3003, "symmetry": "Bu", "allowed_in": "infrared", "gruneisen_parameter": 0.04, "slope_cm-1_per_GPa": 4.4, "kinetic_energy_and_motion": "H 94%; stretches C–H"}, {"frequency_cm-1": 3004, "symmetry": "Ag", "allowed_in": "Raman", "gruneisen_parameter": 0.04, "slope_cm-1_per_GPa": 4.7, "kinetic_energy_and_motion": "H 94%; stretches C–H"}, {"frequency_cm-1": 3014, "symmetry": "Bg", "allowed_in": "Raman", "gruneisen_parameter": 0.08, "slope_cm-1_per_GPa": 9.4, "kinetic_energy_and_motion": "H 94%; stretches C–H"}, {"frequency_cm-1": 3016, "symmetry": "Au", "allowed_in": "infrared", "gruneisen_parameter": 0.08, "slope_cm-1_per_GPa": 10.2, "kinetic_energy_and_motion": "H 94%; stretches C–H"}, {"frequency_cm-1": 3020, "symmetry": "Ag", "allowed_in": "Raman", "gruneisen_parameter": 0.07, "slope_cm-1_per_GPa": 9.2, "kinetic_energy_and_motion": "H 94%; stretches C–H"}, {"frequency_cm-1": 3021, "symmetry": "Bu", "allowed_in": "infrared", "gruneisen_parameter": 0.08, "slope_cm-1_per_GPa": 10.1, "kinetic_energy_and_motion": "H 94%; stretches C–H"}, {"frequency_cm-1": 3054, "symmetry": "Au", "allowed_in": "infrared", "gruneisen_parameter": 0.0, "slope_cm-1_per_GPa": 0.0, "kinetic_energy_and_motion": "H 91%; stretches C–H antisymmetrically"}, {"frequency_cm-1": 3057, "symmetry": "Bg", "allowed_in": "Raman", "gruneisen_parameter": 0.01, "slope_cm-1_per_GPa": 0.7, "kinetic_energy_and_motion": "H 91%; stretches C–H antisymmetrically"}, {"frequency_cm-1": 3059, "symmetry": "Bu", "allowed_in": "infrared", "gruneisen_parameter": 0.01, "slope_cm-1_per_GPa": 0.8, "kinetic_energy_and_motion": "H 91%; stretches C–H antisymmetrically"}, {"frequency_cm-1": 3061, "symmetry": "Ag", "allowed_in": "Raman", "gruneisen_parameter": 0.01, "slope_cm-1_per_GPa": 1.4, "kinetic_energy_and_motion": "H 91%; stretches C–H antisymmetrically"}, {"frequency_cm-1": 3087, "symmetry": "Au", "allowed_in": "infrared", "gruneisen_parameter": 0.07, "slope_cm-1_per_GPa": 8.4, "kinetic_energy_and_motion": "H 91%; stretches C–H antisymmetrically"}, {"frequency_cm-1": 3087, "symmetry": "Bg", "allowed_in": "Raman", "gruneisen_parameter": 0.07, "slope_cm-1_per_GPa": 8.4, "kinetic_energy_and_motion": "H 91%; stretches C–H antisymmetrically"}, {"frequency_cm-1": 3090, "symmetry": "Ag", "allowed_in": "Raman", "gruneisen_parameter": 0.07, "slope_cm-1_per_GPa": 9.0, "kinetic_energy_and_motion": "H 91%; stretches C–H antisymmetrically"}, {"frequency_cm-1": 3090, "symmetry": "Bu", "allowed_in": "infrared", "gruneisen_parameter": 0.07, "slope_cm-1_per_GPa": 9.0, "kinetic_energy_and_motion": "H 91%; stretches C–H"}, {"frequency_cm-1": 3773, "symmetry": "Bu", "allowed_in": "infrared", "gruneisen_parameter": null, "slope_cm-1_per_GPa": null, "kinetic_energy_and_motion": "H 94%; stretches O–H"}, {"frequency_cm-1": 3776, "symmetry": "Ag", "allowed_in": "Raman", "gruneisen_parameter": null, "slope_cm-1_per_GPa": null, "kinetic_energy_and_motion": "H 94%; stretches O–H"}], "bulk_modulus_GPa": 24, "percent_change_of_axes_for_1_percent_of_volume": {"a": 0.61, "b": 0.22, "c": 0.25}}, "ground_state": {"method": "r²SCAN+rVV10", "program": "dft", "energy_above_hull_meV_per_atom": 104, "magnetic_order": "antiferromagnetic"}, "notes_on_the_results": {"notes": ["The lines at 166, 177, 220, 229, 236, 353, 399, 455, 498, 3773 and 3776 cm⁻¹ move too unevenly on the two sides to have a single slope. Squeezing and stretching give Grüneisen parameters of 0.33 and −0.90 at 166 cm⁻¹; 1.91 and 0.86 at 177 cm⁻¹; 1.42 and 0.28 at 220 cm⁻¹; 1.80 and 0.29 at 229 cm⁻¹; 1.60 and 0.89 at 236 cm⁻¹; 1.43 and 0.19 at 353 cm⁻¹; 2.65 and −0.54 at 399 cm⁻¹; 2.38 and −0.31 at 455 cm⁻¹; 0.99 and 0.37 at 498 cm⁻¹; −0.04 and 0.02 at 3773 cm⁻¹; −0.04 and 0.02 at 3776 cm⁻¹. Any other figure for such a line is the mean of the two sides', and counts as no value.", "Its harmonic spectrum, by frozen waves, leaves it unsettled whether any mode is imaginary. The lowest came out at 20i cm⁻¹ at q = (1/2, 0, 0)."]}, "run_times": {"this_property": ["r²SCAN+rVV10 relaxation in a fixed cell, 9 runs (50 atoms, 96 k-points, spin-polarised): from 38 s (1 step) to 2.2 min (7 steps) on 16 vCPUs (AMD EPYC), summing to 14 min.", "r²SCAN+rVV10 finite-difference Γ-point phonons with their ground state, 3 runs (50 atoms, 36 k-points, spin-polarised): 45 to 80 min each on 16 vCPUs (Intel Xeon), summing to 3.3 h.", "Together these used 57 vCPU-hours."]}}